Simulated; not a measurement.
{"material": "amorphous SiO₂/largely crystalline HfO₂ with an oxide layer of 75% Be and 25% Ge", "family": "dipole layers between amorphous silica and largely crystalline hafnia", "design": {"dopant": "Be", "codopant": "Ge", "share": 25}, "added_cations_1e14_per_cm2": {"Be": 5.44, "Ge": 1.81}, "method": "Learned potentials made this structure. NEP89 quenched the two films, and PET-MAD relaxed them, and then, with every mass set to 25 u, melted the middle of the stack at 5000 K, held it at 3200 K for 4.5 ps, cooled it to 1400 K in 9 ps and then to 100 K, and relaxed it. r²SCAN at 500 eV (PAW, Γ point, dipole correction) then relaxed it for up to 12 steps, towards 0.12 eV/Å. Atoms tagged 0 stayed where the potentials put them, and those tagged 2 moved as one body. The undoped stacks' and crystalline oxides' values were calculated beforehand in the DFT code, with the same PAW files. A threshold shift is the vacuum step of a blank, which is the same stack with a layer of HfO₂, less this stack's.", "check_against_measurements": "This method missed its check: for six elements, differences between mean shifts were 0.32 V off, where 0.25 was allowed and predicting no change gives 0.44. That supports a large change's direction, and not its size. The other quantities are unchecked. No measured shift was compared for Be. No measured shift was compared for Ge.", "limits": "There is no silicon channel, gate metal or fixed charge, and the layer was put at the interface by hand. The potentials have no explicit long-range electrostatics. PET-MAD's energies favour large dipoles more than r²SCAN's do, so it probably exaggerates differences between layers. The slab's free faces can set its gap. The melt's height is fixed by an assumed volume for each oxide, which the added thickness mostly repeats.", "note": "This is one small glass. Its step scatters from glass to glass by 0.6 to 1.2 V, depending on the layer, so only the mean of many is a prediction. A state's shares are as the DFT code divides it among the atoms, and another division would give other shares.", "zero_of_the_shifts": "The blank only adds HfO₂ to HfO₂, which should shift nothing, yet its vacuum step lies 0.26 ± 0.05 V from that of the stack with no layer, for an unknown cause. So the zero of these shifts is unsure by about that much, and those from the blank were mostly more negative than the measured ones.", "threshold_shift_of_all_cells_V": {"mean": 0.095, "standard_error": 0.079, "cells": 124, "mean_from_the_stack_with_no_layer": 0.355}, "r2SCAN": {"vacuum_step_hafnia_less_silica_eV": -1.934, "slab_gap_eV": 3.594, "highest_filled_state_shares": {"Si": 0.01, "O": 0.93, "Hf": 0.03, "Be": 0.02, "Ge": 0.01}, "lowest_empty_state_shares": {"Si": 0.0, "O": 0.39, "Hf": 0.61, "Be": 0.0, "Ge": 0.0}, "threshold_shift_V": -0.088, "largest_force_left_eV_per_angstrom": 0.087, "dopants": {"Be": {"effective_coordination_number": 3.07, "oxygen_bond_angstrom": 1.556, "share_of_its_oxygens_on_Si": 0.25, "share_of_its_oxygens_on_Hf": 0.75}, "Ge": {"effective_coordination_number": 3.84, "oxygen_bond_angstrom": 1.753, "share_of_its_oxygens_on_Si": 0.62, "share_of_its_oxygens_on_Hf": 0.38}}, "Si_O_Si_bridges": 40, "oxygens_on_one_Si": 16, "O_O_bonds": 0}, "structure_from_the_learned_potentials": {"cell_angstrom": [10.5, 10.5, 28.0], "elements": "Si O Si O Si O Si Si O O O Si O Si O O O Si O O O O Si O Si O O O O Si O O O O O O Si Si Si Si Si O O O O O Si O O O O O O O O O Si O O O Si Si O O O Si O Si O O Si Si O O Hf Hf O O Hf O Hf O O O O Hf Hf O Hf O Hf O O Hf O O O O O Hf O Hf O O O O Hf O O O O Hf O O Hf O O Hf Hf O O Hf O Hf Hf O Hf O O O Hf O O O Hf O O O O O O Hf Hf O Be Ge O Be O Be Be O O Ge O O Be Be O O O O", "tags": "010100001111110111111101100110010010111010000111100000100001010011010010121221122121122112221112211121211111221211112211122212121221221222121222111111111111111111", "positions_angstrom": [[3.743, 9.258, 7.299], [7.13, 3.321, 15.28], [0.996, 9.025, 6.458], [4.319, 2.19, 10.941], [5.669, 6.847, 7.465], [3.729, 0.395, 7.513], [1.188, 6.043, 6.138], [9.689, 3.949, 5.907], [4.936, 6.095, 13.328], [4.237, 7.057, 10.94], [0.45, 2.099, 10.529], [0.053, 0.769, 9.68], [1.739, 7.272, 10.085], [10.267, 3.453, 11.122], [6.398, 7.084, 8.89], [7.621, 4.833, 13.203], [3.648, 2.715, 13.307], [8.021, 4.612, 14.795], [0.099, 4.578, 9.991], [9.191, 0.187, 10.294], [3.487, 4.705, 9.991], [0.376, 3.968, 12.538], [3.985, 4.706, 6.26], [6.226, 2.368, 12.969], [4.591, 1.78, 12.455], [5.349, 4.508, 5.334], [6.988, 3.467, 7.168], [1.286, 10.186, 10.041], [8.378, 9.29, 13.015], [10.188, 5.199, 8.573], [9.614, 4.097, 7.534], [0.46, 6.406, 13.877], [8.946, 6.193, 8.857], [3.477, 3.138, 6.498], [2.174, 5.711, 12.0], [4.702, 2.614, 8.58], [6.513, 1.965, 14.676], [1.301, 5.154, 13.208], [4.586, 3.478, 9.988], [4.295, 1.884, 7.195], [7.823, 10.408, 9.461], [2.595, 9.152, 6.15], [4.532, 5.652, 7.51], [8.241, 4.316, 5.202], [0.747, 9.041, 8.068], [6.026, 4.075, 10.658], [2.943, 6.191, 10.682], [8.119, 8.977, 8.649], [8.645, 3.174, 11.253], [8.18, 1.117, 6.163], [0.695, 7.567, 5.791], [9.844, 1.242, 8.173], [0.072, 10.287, 5.969], [0.232, 5.026, 5.321], [2.375, 7.274, 15.7], [2.716, 5.594, 5.735], [6.854, 4.629, 6.016], [5.634, 1.477, 6.383], [7.288, 1.22, 8.574], [6.874, 10.038, 10.736], [9.772, 1.103, 6.521], [7.358, 8.88, 11.831], [5.046, 8.304, 6.963], [3.22, 8.6, 8.692], [7.979, 7.65, 10.915], [7.934, 7.445, 9.296], [6.85, 6.189, 6.526], [1.737, 8.733, 9.335], [0.929, 5.877, 7.749], [10.278, 2.436, 5.723], [0.782, 7.201, 15.245], [7.044, 1.832, 7.078], [3.624, 2.878, 17.311], [2.856, 3.015, 20.786], [5.141, 0.929, 17.449], [1.608, 6.507, 22.372], [5.711, 4.762, 22.796], [1.563, 5.103, 18.513], [2.518, 9.926, 18.758], [0.461, 4.758, 22.799], [1.608, 3.009, 22.372], [3.972, 1.029, 19.132], [8.106, 3.009, 20.786], [6.58, 10.257, 17.892], [3.439, 10.043, 16.977], [9.52, 8.257, 21.268], [6.858, 3.01, 22.373], [5.713, 7.847, 15.635], [3.164, 3.072, 15.151], [0.463, 8.258, 22.792], [4.27, 8.261, 21.268], [5.385, 10.011, 20.983], [6.853, 4.85, 18.696], [8.161, 3.176, 18.665], [6.358, 2.533, 17.9], [0.463, 1.26, 22.795], [8.105, 6.512, 20.786], [2.364, 0.92, 14.824], [1.322, 1.306, 18.565], [4.286, 6.53, 15.041], [2.904, 4.763, 22.744], [0.021, 6.565, 18.433], [0.134, 6.506, 20.983], [9.681, 2.872, 17.402], [7.427, 7.355, 18.189], [10.411, 6.668, 16.507], [8.46, 9.702, 18.226], [9.607, 8.243, 19.173], [0.136, 3.01, 20.982], [2.854, 10.009, 20.784], [4.621, 4.502, 15.603], [9.52, 4.758, 21.269], [3.994, 4.625, 19.179], [9.304, 5.009, 19.142], [5.227, 4.35, 17.539], [3.981, 8.403, 19.21], [8.155, 1.263, 22.744], [1.607, 10.008, 22.369], [2.287, 3.122, 18.744], [10.222, 1.015, 14.349], [4.531, 6.274, 17.313], [9.521, 1.26, 21.268], [5.712, 1.26, 22.798], [6.856, 6.51, 22.371], [9.078, 10.053, 14.749], [2.905, 8.26, 22.743], [3.178, 6.625, 18.667], [2.904, 1.261, 22.737], [5.105, 1.68, 15.462], [8.152, 4.761, 22.741], [4.27, 4.761, 21.269], [9.068, 1.236, 19.151], [8.156, 8.26, 22.744], [8.104, 10.011, 20.787], [2.55, 9.518, 15.194], [5.384, 3.01, 20.984], [2.855, 6.51, 20.786], [5.713, 8.262, 22.795], [3.799, 8.637, 14.017], [0.132, 10.009, 20.982], [4.696, 0.26, 12.779], [4.272, 1.26, 21.267], [6.858, 10.01, 22.373], [5.384, 6.512, 20.981], [7.581, 6.154, 19.178], [7.162, 7.418, 16.439], [7.431, 0.699, 14.84], [0.953, 1.545, 14.961], [1.196, 2.823, 15.837], [10.198, 1.365, 17.919], [10.275, 3.402, 16.049], [1.616, 7.963, 18.446], [2.303, 4.751, 14.41], [7.144, 3.712, 11.956], [8.344, 8.717, 16.258], [7.495, 5.809, 15.764], [5.102, 7.032, 12.167], [4.843, 9.311, 13.095], [9.537, 4.266, 15.071], [0.57, 8.83, 14.975], [5.94, 8.378, 12.478], [9.766, 0.108, 17.032]]}, "structure_after_r2SCAN": {"cell_angstrom": [10.5, 10.5, 28.0], "elements": "Si O Si O Si O Si Si O O O Si O Si O O O Si O O O O Si O Si O O O O Si O O O O O O Si Si Si Si Si O O O O O Si O O O O O O O O O Si O O O Si Si O O O Si O Si O O Si Si O O Hf Hf O O Hf O Hf O O O O Hf Hf O Hf O Hf O O Hf O O O O O Hf O Hf O O O O Hf O O O O Hf O O Hf O O Hf Hf O O Hf O Hf Hf O Hf O O O Hf O O O Hf O O O O O O Hf Hf O Be Ge O Be O Be Be O O Ge O O Be Be O O O O", "tags": "010100001111110111111101100110010010111010000111100000100001010011010010121221122121122112221112211121211111221211112211122212121221221222121222111111111111111111", "positions_angstrom": [[3.743, 9.258, 7.299], [6.712, 3.157, 15.196], [0.996, 9.025, 6.458], [4.034, 2.148, 10.794], [5.669, 6.847, 7.465], [3.729, 0.395, 7.513], [1.188, 6.043, 6.138], [9.689, 3.949, 5.907], [4.643, 5.931, 13.222], [4.089, 6.931, 10.863], [0.314, 2.043, 10.541], [-0.014, 0.715, 9.672], [1.635, 7.261, 10.04], [10.051, 3.372, 11.052], [6.398, 7.084, 8.89], [7.311, 4.695, 13.129], [3.227, 2.584, 13.09], [7.579, 4.481, 14.738], [0.001, 4.52, 9.99], [9.127, 0.119, 10.278], [3.256, 4.649, 9.89], [0.094, 3.861, 12.498], [3.985, 4.706, 6.26], [5.868, 2.271, 12.857], [4.255, 1.685, 12.288], [5.349, 4.508, 5.334], [6.988, 3.467, 7.168], [1.24, 10.162, 10.058], [8.083, 9.266, 12.982], [10.188, 5.199, 8.573], [9.614, 4.097, 7.534], [0.04, 6.32, 13.626], [8.946, 6.193, 8.857], [3.477, 3.138, 6.498], [1.949, 5.632, 11.924], [4.702, 2.614, 8.58], [6.045, 1.836, 14.557], [0.971, 5.101, 13.065], [4.393, 3.467, 9.932], [4.295, 1.884, 7.195], [7.763, 10.368, 9.434], [2.595, 9.152, 6.15], [4.532, 5.652, 7.51], [8.241, 4.316, 5.202], [0.747, 9.041, 8.068], [5.794, 4.048, 10.63], [2.765, 6.117, 10.619], [8.106, 8.955, 8.617], [8.421, 3.103, 11.144], [8.18, 1.117, 6.163], [0.695, 7.567, 5.791], [9.844, 1.242, 8.173], [0.072, 10.287, 5.969], [0.232, 5.026, 5.321], [1.825, 7.237, 15.423], [2.716, 5.594, 5.735], [6.854, 4.629, 6.016], [5.634, 1.477, 6.383], [7.288, 1.22, 8.574], [6.744, 9.988, 10.651], [9.772, 1.103, 6.521], [7.138, 8.819, 11.768], [5.046, 8.304, 6.963], [3.22, 8.6, 8.692], [7.892, 7.628, 10.906], [7.93, 7.434, 9.286], [6.85, 6.189, 6.526], [1.725, 8.733, 9.332], [0.929, 5.877, 7.749], [10.278, 2.436, 5.723], [0.229, 7.161, 14.993], [7.044, 1.832, 7.078], [3.064, 2.558, 17.062], [2.021, 2.702, 20.48], [4.438, 0.675, 17.189], [0.772, 6.194, 22.066], [4.875, 4.448, 22.49], [0.802, 4.862, 18.113], [1.81, 9.618, 18.431], [-0.375, 4.445, 22.493], [0.772, 2.696, 22.066], [3.25, 0.676, 18.84], [7.27, 2.696, 20.48], [5.838, 9.993, 17.663], [2.793, 9.807, 16.657], [8.684, 7.944, 20.962], [6.022, 2.697, 22.067], [4.951, 7.642, 15.46], [2.721, 2.866, 14.925], [-0.372, 7.945, 22.487], [3.434, 7.948, 20.962], [4.549, 9.698, 20.677], [6.139, 4.611, 18.482], [7.477, 2.904, 18.381], [5.685, 2.266, 17.668], [-0.373, 0.947, 22.489], [7.269, 6.199, 20.48], [1.823, 0.846, 14.62], [0.604, 0.979, 18.289], [3.677, 6.192, 14.818], [2.068, 4.45, 22.438], [-0.741, 6.285, 18.092], [-0.702, 6.193, 20.677], [9.078, 2.52, 17.214], [6.552, 7.191, 17.986], [9.784, 6.635, 16.184], [7.683, 9.422, 18.056], [8.803, 7.901, 18.892], [-0.7, 2.697, 20.676], [2.018, 9.696, 20.479], [4.203, 4.217, 15.378], [8.685, 4.444, 20.963], [3.18, 4.338, 18.883], [8.615, 4.672, 18.834], [4.554, 4.076, 17.372], [3.218, 8.092, 18.898], [7.319, 0.95, 22.438], [0.771, 9.695, 22.064], [1.469, 2.845, 18.222], [9.626, 1.14, 14.601], [3.773, 5.957, 17.034], [8.685, 0.947, 20.962], [4.876, 0.946, 22.492], [6.02, 6.197, 22.065], [8.605, 9.992, 14.781], [2.069, 7.947, 22.437], [2.397, 6.326, 18.363], [2.069, 0.948, 22.432], [4.574, 1.528, 15.208], [7.316, 4.448, 22.435], [3.434, 4.448, 20.963], [8.288, 0.935, 18.885], [7.32, 7.947, 22.438], [7.269, 9.698, 20.481], [2.073, 9.372, 14.8], [4.548, 2.697, 20.678], [2.019, 6.197, 20.48], [4.877, 7.949, 22.489], [3.28, 8.551, 13.572], [-0.704, 9.696, 20.676], [4.382, 0.159, 12.562], [3.437, 0.947, 20.961], [6.023, 9.697, 22.067], [4.548, 6.199, 20.675], [6.683, 5.989, 18.944], [6.426, 7.263, 16.221], [6.899, 0.538, 14.772], [0.487, 1.443, 15.048], [0.777, 2.733, 15.97], [9.507, 1.028, 17.742], [9.713, 3.1, 15.919], [0.843, 7.686, 18.194], [1.927, 4.691, 14.321], [6.904, 3.583, 11.874], [7.624, 8.533, 16.065], [6.956, 5.686, 15.621], [4.901, 6.914, 12.119], [4.478, 9.192, 12.828], [9.089, 4.174, 15.085], [0.045, 8.788, 14.698], [5.697, 8.293, 12.368], [9.122, -0.252, 16.905]]}, "run_times": ["melt and quench of 2 cells with the learned potential PET-MAD, 64 runs (162 atoms): 2,275 to 5,627 s each on 4 vCPUs (AMD EPYC, Intel Xeon).", "r²SCAN relaxation, 128 runs (162 atoms): 109 to 960 s each on 16 vCPUs (AMD EPYC, Intel Xeon).", "HSE06 single point, 4 runs (162 atoms): 334 to 816 s each on 16 vCPUs (AMD EPYC, Intel Xeon)."]}